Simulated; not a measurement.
{"formula": "Mn2S3", "space_group": "R-3", "property": "surface energy and work function", "of": {"face": "(1 0 -1 1)", "termination": "half a plane of S, with half a plane of Mn at 0.41 Å, half a plane of S at 0.82 Å and S at 1.81 Å beneath it as cut"}, "method": {"name": "r²SCAN on a slab", "program": "dft", "known_error": "In our r²SCAN tests on four faces of Fe and Ni, work functions were 0.25 to 1.0 eV too low, and Fe's mean surface energy matched measurement; other magnets' are untested."}, "notes": ["The slab was started in the crystal's magnetic order, and no other was tried at the face.", "The surface stress is rough: in our test on one face of a metal, it went from 0.8 to 1.9 N/m with the mesh and the thickness.", "The moments are sizes, for each element's outermost atoms, however deep those lie. Each is within a sphere whose radius is about 0.4 of its atom's shortest bond, so a change in that bond at the face changes the value by that alone.", "The cut isn't flat, but goes round some atoms.", "The cut breaks 13.6 Mn–S (2.36 to 2.52 Å) bonds per nm², for the two new faces together.", "The slab is bare and stoichiometric. A learned potential (PET-OMat) chose its cut and starting positions, from which r²SCAN relaxed it. A reconstruction may have been missed, and no other thickness was tried.", "The remaining notes are on the crystal's structure and ground state.", "Without a U, r²SCAN can turn an insulating sulfide or selenide with moments into a metal, as r²SCAN did GaV₄S₈ in our tests, though most such metals had no gap in HSE06 either.", "r²SCAN can give a metal moments that are too large, or that the real one lacks, and can choose the wrong order.", "r²SCAN's large moments on Mn made several metals' volumes over 5% too large in our tests."], "caution": "The crystal's structure or ground state is in some doubt; see the notes after the results.", "structure": {"cell": {"a": 6.017, "c": 17.621}, "sites": [["Mn", "3a", 0, 0, 0], ["Mn", "3b", 0, 0, 0.5], ["Mn", "6c", 0, 0, 0.1708], ["S", "18f", 0.0167, 0.3432, 0.7573]], "relaxed_in": "r²SCAN", "starting_structure": "a calculated one from the Alexandria database", "slab": {"atoms": 60, "thickness_A": 15.0, "surface_cell": {"a": 6.8, "b": 10.93, "gamma": 82.4}}}, "values": {"surface_energy_J_per_m2": 0.52, "work_function_eV": 5.86, "tensile_surface_stress_averaged_over_directions_N_per_m": 0.8, "outer_atoms_move_out_from_slab_middle_A": {"S": -0.06}, "moment_within_spheres_of_topmost_atoms_μB": {"Mn": 3.47}, "their_moment_within_spheres_in_the_crystal_μB": {"Mn": 3.93}}, "ground_state": {"method": "r²SCAN", "program": "dft", "energy_above_hull_meV_per_atom": 39, "magnetic_order": "antiferromagnetic"}, "notes_on_the_results": {"notes": ["The remaining notes are on the crystal's structure and ground state.", "In its magnetic order, a distortion strains the crystal by up to 1.2% and shifts atoms by up to 0.04 Å, which is averaged out in the structure that is given."]}, "run_times": {"this_property": ["The learned potential PET-OMat, first guess at the structure, which DFT may not use (20 atoms): 11 s on 4 vCPUs (AMD EPYC).", "The learned potential PET-OMat, screening and relaxations of candidate slabs, 4 runs: from 56 s (at most 96 atoms, 1 face) to 5.3 min (at most 96 atoms, 12 faces) on 16 vCPUs (AMD EPYC), summing to 9.0 min.", "r²SCAN relaxation in a fixed cell, 4 runs (spin-polarised, cell with vacuum): from 50 s (40 atoms, 28 k-points, 5 steps) to 7.5 min (60 atoms, 20 k-points, 6 steps) on 16 vCPUs, summing to 22 min.", "r²SCAN single point, 7 runs (spin-polarised): from 58 s (20 atoms, 720 k-points) to 5.6 min (60 atoms, 40 k-points, cell with vacuum) on 16 vCPUs, summing to 19 min.", "Together these used 13 vCPU-hours.", "These runs were for 4 cuts of its faces together."]}}